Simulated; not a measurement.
{"formula": "Ba2Nb2O7", "space_group": "C2/m", "property": "large polarons", "method": {"name": "r²SCAN, by Fröhlich's model and Feynman's solution of it, from the band masses, the Born charges and the vibrations at Γ", "program": "dft", "known_error": "In our tests on six simple semiconductors and halides, the electrons' coupling lay within 20% of the value that follows from measurements in five (listed by Devreese, arXiv:cond-mat/0004497) and was half of it in CuCl (whose measured phonon we took from memory), and holes, edges of d or f bands and compounds of Pb, Bi or Po weren't tested."}, "notes": ["Masses are in electron masses, at the polar phonons' energy from each band edge, and α is the Fröhlich coupling. The model leaves out short-range forces, which can trap a carrier whatever its α.", "Here k is in the reciprocal vectors of the cell that is given.", "The remaining notes are on the crystal's structure and ground state.", "In a wide-gap oxide of Ti, V, Nb, Ta, Mo or W, the gap in r²SCAN is typically 0 to 15% below the measured edge of absorption, by our tests."], "caution": "The crystal's structure or ground state is in some doubt; see the notes after the results.", "structure": {"cell": {"a": 8, "b": 10.5, "c": 5.454, "beta": 101.44}, "sites": [["Ba", "4g", 0, 0.3024, 0], ["Nb", "4i", 0.2239, 0, 0.4161], ["O", "2c", 0, 0, 0.5], ["O", "4i", 0.3845, 0, 0.7057], ["O", "8j", 0.2411, 0.1432, 0.2315]], "relaxed_in": "r²SCAN", "starting_structure": "a calculated one from the Alexandria database"}, "values": {"electron_frohlich_coupling": 2.72, "electron_polaron_binding_meV": 138, "electron_polaron_mass_m_e": 1.0, "hole_frohlich_coupling": 6.36, "hole_polaron_binding_meV": null, "hole_polaron_mass_m_e": null, "mean_longitudinal_polar_phonon_meV": 49}, "ground_state": {"method": "r²SCAN", "program": "dft", "energy_above_hull_meV_per_atom": 105, "magnetic_order": "none"}, "notes_on_the_results": {"notes": ["ε∞ is 3.10 and ε₀ is 7.98, and 1/ε∞ − 1/ε₀, as a mean over directions, is 0.197. The longitudinal polar modes that screen most lie between 18 and 105 meV. One mean stands for them only roughly.", "Electrons, at Γ: the conductivity mass is 0.59, and α uses ⟨√m⟩² = 0.59. Summed over the polar modes, α is 2.72, and with a mean phonon of 49 meV the length √(ħ/2mω) is 11.5 Å. The polaron is bound by 138 meV, and its mass is 1.0. Another valley at the zone-boundary point k = (0.5, 0.5, 0), 0.09 eV further from the gap, is left out.", "Holes, at a point near k = (0, 0.39, 0): the conductivity mass is 2.9, and α uses ⟨√m⟩² = 3.2. Summed over the polar modes, α is 6.36, and with a mean phonon of 48 meV the length √(ħ/2mω) is 4.9 Å. The polaron is bound by 348 meV, and its mass is 34. By direction and band, the masses run from about 2.2 to 12 or more, so one mass stands for them only roughly. The polaron's binding and mass count as no value, since so strongly coupled a carrier may well trap itself and hop, which a large polaron's model doesn't describe. Another valley at the zone-boundary point k = (0, 0, 0.5), 0.08 eV further from the gap, is left out. At Γ the valence bands are within 0.02 eV of this edge, which a parabola with that conductivity mass wouldn't be, so the holes' values are rough.", "The remaining notes are on the crystal's structure and ground state.", "Another structure of this formula, one built by analogy with a form of Sr₂Nb₂O₇, in space group Cmc2_1, lies 95 meV per atom below the crystal."]}, "run_times": {"this_property": ["r²SCAN DFPT Γ-point phonons, permittivity and Born charges with their ground state (11 atoms, 48 k-points, further k-points of its own for the field's response): 5 s on one H100 GPU.", "r²SCAN single point with band energies, 2 runs (11 atoms, 48 k-points): 8 s (bands at 105 k-points) and 36 s (bands at 196 k-points) on 16 vCPUs.", "r²SCAN single point with band energies, 6 runs (11 atoms, 48 k-points): from 5 s (bands at 10 k-points) to 16 s (bands at 33 k-points) on 4 vCPUs, summing to 57 s.", "Together these used 16 vCPU-minutes and 5 s of an H100."]}}